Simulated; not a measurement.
{"formula": "NdAg2In", "space_group": "Fm-3m", "property": "plasma frequency and Fermi velocity", "method": {"name": "r²SCAN", "program": "Our DFT code and BoltzTraP2 26.3.1", "known_error": "In our tests on 28 metals, its plasma frequencies missed the measured ones by 13% in the median and were mostly too high, most of all in the magnets Fe and FeSn, at 1.7 and 2.6 times the measured."}, "notes": ["BoltzTraP2 interpolated the bands from 511 irreducible k-points. The sums over the Fermi surface are at 300 K, without spin–orbit coupling. The plasma frequency is Drude's, unscreened. All electrons are taken to have one mean free path λ, which isn't calculated. Correlations that make electrons heavier are left out.", "The remaining notes are on the crystal's structure and ground state.", "Nd is calculated as trivalent, with its 4f electrons held in the core, so their moment and levels are left out. Its PAW file is pslibrary's, regenerated with an added f projector that was set by agreement with VASP."], "values": {"plasma_frequency_eV": 4.49, "rms_fermi_velocity_1e5_m_per_s": 7.16, "resistivity_times_mean_free_path_1e-16_ohm_m2": 18.1}, "structure": {"cell": {"a": 7.087}, "sites": [["Nd", "4a", 0, 0, 0], ["Ag", "8c", 0.25, 0.25, 0.25], ["In", "4b", 0.5, 0.5, 0.5]], "relaxed_in": "r²SCAN", "starting_structure": "a measured one from the Crystallography Open Database"}, "ground_state": {"method": "r²SCAN", "program": "our DFT code", "energy_above_hull_meV_per_atom": 0, "magnetic_order_without_4f_moments": "none"}, "run_times": {"this_property": ["Our DFT code, r²SCAN single point with band energies, 7 runs (4 atoms, 8×8×8 k-mesh): from 5 s (bands at 35 k-points) to 14 s (bands at 511 k-points) on 4 vCPUs (AMD EPYC), summing to 62 s.", "BoltzTraP2, band interpolation and Boltzmann transport, 4 runs (4 atoms, 4 bands): from 9 s (35 irreducible k-points) to 11 s (511 irreducible k-points) on 4 vCPUs (AMD EPYC), summing to 38 s.", "Together these used 6.7 vCPU-minutes."]}}